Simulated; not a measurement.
{"formula": "Hg3PaSe2F6", "space_group": "C2/m", "property": "band gap", "method": {"name": "HSE06, without phonons or spin–orbit coupling, but for the values that name the coupling", "program": "dft", "known_error": "We have no test on such magnets, and in our tests on 44 magnetic insulators of 3d metals HSE06 missed the measured gap by 0.7 eV on average."}, "notes": ["Whether the gap is direct is judged in the zone of the magnetic cell, which is twice as large as the crystal's primitive cell and folds its bands.", "That is with the moments along c, and is only an estimate, since a magnet's band edges may be other states in the two methods.", "The remaining notes are on the crystal's structure and ground state.", "Few compounds of Pa have been made, so a missing competing phase is likelier than usual.", "r²SCAN+rVV10 can choose the wrong magnetic order, or give one to a crystal that really has none."], "caution": "The crystal's structure or ground state is in some doubt; see the notes after the results.", "values": {"band_gap_eV": 0.85, "gap_type": "indirect", "least_direct_gap_eV": 0.95, "band_gap_with_spin_orbit_eV": 0.82, "sizes_of_the_largest_moments_within_atomic_spheres_μB": {"Hg": 0.23, "Se": 0.15}}, "structure": {"cell": {"a": 14.848, "b": 7.778, "c": 4.046, "beta": 97.69}, "sites": [["Hg", "2a", 0, 0, 0], ["Hg", "4e", 0.25, 0.25, 0], ["Pa", "2d", 0, 0.5, 0.5], ["Se", "4i", 0.1879, 0, 0.281], ["F", "4i", 0.4186, 0, 0.9537], ["F", "8j", 0.0892, 0.2896, 0.5545]], "relaxed_in": "r²SCAN+rVV10", "starting_structure": "a calculated one from the Alexandria database"}, "ground_state": {"method": "r²SCAN+rVV10", "program": "dft", "energy_above_hull_meV_per_atom": 35, "band_gap_eV": 0.27, "band_gap_with_spin_orbit_eV": 0.23, "magnetic_order": "antiferromagnetic"}, "notes_on_the_results": {"notes": ["The gap with spin–orbit coupling is HSE06's, less the 0.03 eV that the coupling takes from the gap in r²SCAN+rVV10 on this structure.", "The coupling changes the ground state's gap by at most a third, and on average narrows its direct gaps by under a third of the least one, so the bands are taken not to be inverted by it.", "The remaining notes are on the crystal's structure and ground state.", "The ground state's band edges weren't searched for again with spin–orbit coupling, so its gap with that may be too wide."]}, "run_times": {"this_property": ["HSE06 single point with band energies, 2 runs (24 atoms, 18 k-points, spin-polarised): 7.5 min (bands at 5 k-points) and 10 min (bands at 6 k-points) on 16 vCPUs (AMD EPYC).", "PBEsol+U single point (24 atoms, 6 k-points, spin-polarised): 21 s on 4 vCPUs (Intel Xeon).", "HSE06 single point (24 atoms, 18 k-points, spin-polarised): 4.9 min on 16 vCPUs (Intel Xeon).", "Together these used 6.0 vCPU-hours."]}}